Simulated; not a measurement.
{"formula": "TbPaGe2O8", "space_group": "I-4m2", "property": "effective masses", "method": {"name": "r²SCAN without spin–orbit coupling or phonons, as the bare bands' conductivity masses, averaged over each edge's carriers at 300 K", "program": "Our DFT code and BoltzTraP2 26.3.1"}, "notes": ["A carrier's mass is the harmonic mean over directions.", "The distance to the next band is the least at one k-point, among the states within 0.1 eV of the edge.", "A density-of-states mass gives the effective density of states at 300 K, and can lie under the conductivity mass where a band isn't parabolic.", "Real 4f levels, which are left out, can lie within the gap, and then take the place of a band edge.", "Values are capped at 50 mₑ. A heavier mass is only rough, and the interpolation's noise can make it far too light.", "In reality an actinide's 5f bands are much changed by spin–orbit coupling and by correlation, which are left out, so the figures for any edge that is made of them are only a rough guide.", "Coordinates of k are in the reciprocal axes of the conventional cell.", "The remaining notes are on the crystal's structure and ground state.", "Few compounds of Pa have been made, so a missing competing phase is likelier than usual.", "Tb is calculated as trivalent, with its 4f electrons held in the core, so their moment and levels are left out. Its PAW file is pslibrary's, regenerated with an added f projector that was set by agreement with VASP.", "Tb's filled 4f level can really lie above the anions' bands, and narrow the gap greatly.", "Where empty 5f levels set the gap, that in r²SCAN can be far narrower than a hybrid functional's, and we haven't tested it against measurement.", "With spin–orbit coupling a gap in r²SCAN is usually too narrow, so it needn't be nearer the real one than the gap without.", "The ground state's values with spin–orbit coupling are our DFT code's without it, plus the changes that VASP finds in r²SCAN, since our DFT code can't add it with our PAW files that hold 4f electrons in the core."], "caution": "Some of these results are doubtful; see the notes after them.", "structure": {"cell": {"a": 7.039, "c": 6.414}, "sites": [["Tb", "2a", 0, 0, 0], ["Pa", "2c", 0, 0.5, 0.25], ["Ge", "2b", 0, 0, 0.5], ["Ge", "2d", 0, 0.5, 0.75], ["O", "8i", 0.1882, 0, 0.6788], ["O", "8i", 0.319, 0, 0.063]], "relaxed_in": "r²SCAN", "starting_structure": "a calculated one from the Alexandria database"}, "values": {"electron_mass_mₑ": 35, "electron_masses_by_direction_mₑ": {"in the ab plane": "over 50", "along c": 15}, "electron_density_of_states_mass_mₑ": 30, "effective_density_of_conduction_states_at_300_K_per_cm3": 4.1e+21, "conduction_bottom_at": "zone-boundary point k = (0.5, 0.5, 0.5)", "distance_to_the_next_conduction_band_eV": 0.0, "hole_mass_mₑ": 1.8, "hole_masses_by_direction_mₑ": {"in the ab plane": 1.2, "along c": 11}, "hole_density_of_states_mass_mₑ": 10, "effective_density_of_valence_states_at_300_K_per_cm3": 8.1e+20, "valence_top_at": "zone-boundary point k = (1, 0, 0)", "distance_to_the_next_valence_band_eV": 0.0}, "ground_state": {"method": "r²SCAN", "program": "our DFT code", "energy_above_hull_meV_per_atom": 23, "magnetic_order_without_4f_moments": "none"}, "notes_on_the_results": {"notes": ["Electrons, whose edge lies at the zone-boundary point k = (0.5, 0.5, 0.5): 95 mₑ in the ab plane and 15.2 along c, with a harmonic mean of 34.6. Their density-of-states mass, with all bands and valleys, is 30.1 mₑ. At the edge's own wavevector, the next band lies 0.12 eV higher. Among the states within 0.1 eV of the edge, that vertical distance falls to zero.", "Two bands meet at the valence top, to within 5 meV.", "HSE06 puts the conduction bottom at zone-boundary point k = (0.5, 0, 0.5), so the electrons' masses may differ from these.", "The remaining notes are on the crystal's structure and ground state.", "The ground state's band edges weren't searched for again with spin–orbit coupling, so its gap with that may be too wide."], "on_the_method": {"known_error": "We have no test on bands as narrow as its electrons', whose masses depend strongly on the functional, and whose real carriers often hop as small polarons."}}, "run_times": {"this_property": ["Our DFT code, r²SCAN single point with band energies, 2 runs (12 atoms, 4×4×4 k-mesh): 8 s (bands at 1 k-point) and 17 s (bands at 40 k-points) on 4 vCPUs (Intel Xeon).", "Our DFT code, r²SCAN single point with band energies, 5 runs (12 atoms, 4×4×4 k-mesh): from 10 s (bands at 252 k-points) to 33 s (bands at 320 k-points) on 16 vCPUs (Intel Xeon), summing to 98 s.", "BoltzTraP2, band interpolation and Boltzmann transport (12 atoms, 11 bands, 743 irreducible k-points): 39 s on 4 vCPUs (AMD EPYC).", "Together these used 30 vCPU-minutes."]}}